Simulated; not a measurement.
{"formula": "MnFe3Pt12", "space_group": "P4/mmm", "property": "plasma frequency and Fermi velocity", "method": {"name": "r²SCAN", "program": "The DFT code and BoltzTraP2 26.3.1", "known_error": "In our tests on 28 metals, its plasma frequencies missed the measured ones by 13% in the median and were mostly too high, most of all in the magnets Fe and FeSn, at 1.7 and 2.6 times the measured."}, "notes": ["BoltzTraP2 interpolated the bands from 3876 irreducible k-points. The sums over the Fermi surface are at 300 K, without spin–orbit coupling. The plasma frequency is Drude's, unscreened. All electrons are taken to have one mean free path λ, which isn't calculated. Correlations that make electrons heavier are left out.", "These are the figures of the magnetic order that is given, and can change much with that order.", "The remaining notes are on the crystal's structure and ground state.", "r²SCAN puts the magnetic metals Cr, Fe and Co too low in energy beside many of their compounds, so one that has been made can seem unstable, most of all where that element is among its competing phases.", "r²SCAN can give a metal moments that are too large, or that the real one lacks, and can choose the wrong order."], "caution": "The crystal's structure or ground state is in some doubt; see the notes after the results.", "values": {"plasma_frequency_eV": 4.3, "rms_fermi_velocity_1e5_m_per_s": 3.64, "resistivity_times_mean_free_path_1e-16_ohm_m2": 10.5, "lowest_plasma_frequency_eV": 3.66, "highest_plasma_frequency_eV": 4.59, "resistivity_times_mean_free_path_along_best_axis_1e-16_ohm_m2": 9.34, "resistivity_times_mean_free_path_along_worst_axis_1e-16_ohm_m2": 14.1, "spin_polarisation_of_current_percent": 3}, "structure": {"cell": {"a": 3.907, "c": 15.44}, "sites": [["Mn", "1a", 0, 0, 0], ["Fe", "1b", 0, 0, 0.5], ["Fe", "2g", 0, 0, 0.2503], ["Pt", "1c", 0.5, 0.5, 0], ["Pt", "1d", 0.5, 0.5, 0.5], ["Pt", "2h", 0.5, 0.5, 0.2514], ["Pt", "4i", 0, 0.5, 0.1277], ["Pt", "4i", 0, 0.5, 0.3757]], "relaxed_in": "r²SCAN", "starting_structure": "a calculated one from the Alexandria database"}, "ground_state": {"method": "r²SCAN", "program": "dft", "energy_above_hull_meV_per_atom": 3, "magnetic_order": "ferrimagnetic", "kind_of_order_is_decided_in_this_method": false}, "notes_on_the_results": {"notes": ["The plasma frequency is 4.59 eV in the ab plane and 3.66 along c, with a root mean square of 4.30.", "The resistivity times λ is 9.34 × 10⁻¹⁶ Ω m² in the ab plane and 14.1 along c, with a harmonic mean of 10.5.", "The mean plasma frequency is 3.09 eV for the majority spin and 3.00 eV for the minority spin, which add in squares. In these sums the two spins have 0.37 and 0.42 states per eV and atom, with root-mean-square velocities of 3.81 and 3.48 × 10⁵ m/s. With one relaxation time, the current's spin polarisation is 3%, in favour of the majority spin.", "The remaining notes are on the crystal's structure and ground state.", "The magnetic order is undecided, since the lowest states are too close to rank with confidence."]}, "run_times": {"this_property": ["r²SCAN single point with band energies, 27 runs (16 atoms, 864 k-points, spin-polarised): from 22 s (bands at 44 k-points) to 3.1 min (bands at 320 k-points) on 16 vCPUs, summing to 54 min.", "BoltzTraP2, band interpolation and Boltzmann transport, 5 runs (16 atoms, 28 bands): from 5 s (44 irreducible k-points) to 25 s (1,467 irreducible k-points) on 4 vCPUs (Intel Xeon), summing to 53 s.", "BoltzTraP2, band interpolation and Boltzmann transport (16 atoms, 28 bands, 3,876 irreducible k-points): 92 s on 32 vCPUs (AMD EPYC).", "Together these used 15 vCPU-hours."]}}